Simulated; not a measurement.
{"formula": "TaFe4In", "space_group": "F-43m", "property": "optical response and colour of a metal", "method": {"name": "r²SCAN", "program": "dft", "known_error": "In our tests on 21 metals, its reflectance near 633 nm missed the measured one by 4 percentage points in the median, but by 19 to 28 in copper, TiN and AuAl₂, and in an earlier test by 38 in VN."}, "notes": ["The spectrum is that of independent particles, without local fields or spin–orbit coupling. The free electrons' damping isn't calculated, but taken as 0.1 eV. The transitions between bands are smeared by 0.1 eV, and their lifetimes, which would smooth peaks and dips, are left out.", "A reflectance is a flat surface's at normal incidence, and the colour is that of its mirror reflection in daylight. They and ε are means over polarisations. The film is free-standing and has that mean ε, and the sunlight is AM1.5G. The sphere is far smaller than the wavelength, and a value for a range is a mean over photon energy.", "These are the figures of the magnetic order that is given, and can change much with that order. The plasma energy and colour can be far off if the moments are false.", "The lowest plasmon is taken as the first energy at which ε₁ rises through zero with an ε₂ under 2, or under 5 if that zero is sharp. The strongest peak of energy loss can lie far higher. Over 8 eV ε₁ often grazes zero, so the plasmon can be many eV wide, and another zero could have counted. Its energy hasn't been tested against measurement.", "The remaining notes are on the crystal's structure and ground state.", "r²SCAN puts the magnetic metals Cr, Fe and Co too low in energy beside many of their compounds, so one that has been made can seem unstable, most of all where that element is among its competing phases.", "The magnetic orders were compared without spin–orbit coupling, which is strong on Ta, and can change which is lowest.", "r²SCAN can give a metal moments that are too large, or that the real one lacks, and can choose the wrong order."], "values": {"unscreened_plasma_energy_of_free_electrons_eV": 2.31, "lowest_plasmon_eV": 16.02, "interband_onset_eV": null, "reflectance_percent": {"450 nm": 52, "550 nm": 56, "633 nm": 54, "650 nm": 54}, "permittivity_at_633_nm": {"ε1": 2.7, "ε2": 22}, "interband_ε2": {"0.5 eV": 88, "0.75 eV": 60, "1 eV": 43, "1.25 eV": 30, "1.5 eV": 37, "2 eV": 23, "3 eV": 17, "5 eV": 8.3}, "colour_CIELAB": {"L*": 79, "a*": -2, "b*": 3, "C*": 4}, "sunlight_absorbed_by_an_opaque_piece_percent": 41, "daylight_through_a_10_nm_film_percent": 19, "absorption_of_a_small_sphere_in_water_um2_per_um3": {"400 to 700 nm": 13, "700 to 1350 nm": 4.2}, "mean_interband_ε2_from_800_to_2500_nm": 48}, "structure": {"cell": {"a": 6.918}, "sites": [["Ta", "4a", 0, 0, 0], ["Fe", "16e", 0.6253, 0.6253, 0.6253], ["In", "4c", 0.25, 0.25, 0.25]], "relaxed_in": "r²SCAN", "starting_structure": "a calculated one from the Alexandria database"}, "ground_state": {"method": "r²SCAN", "program": "dft", "energy_above_hull_meV_per_atom": 36, "magnetic_order": "ferrimagnetic"}, "notes_on_the_results": {"notes": ["The mean ε₁ first rises through zero at 0.28 eV, but with an ε₂ of 150 that is too damped to count as a plasmon. The lowest zero that is sharp, or has little loss, is the plasmon at 16.02 eV.", "Up to 8 eV, the mean ε₂ of the transitions between bands has a local peak of 5.6 at 7.4 eV. It is already over 1 at 0.3 eV, the lowest energy that is looked at, so no onset is given. A clear window, in which it stays under 1 just above the plasmon, is looked for only where the plasmon lies under 5 eV.", "Between 0.5 and 5 eV, a small sphere of it in water absorbs with its most prominent peak at 4.20 eV, where its cross-section for each volume is 45 μm² per μm³ and ε is −2.2 + 9.9i. By 5 eV that cross-section has risen further, to 64. The sphere's plasmon needs ε₁ near −3.5 and a small ε₂."]}, "run_times": {"this_property": ["r²SCAN single point with independent-particle optics (6 atoms, 10×10×10 k-mesh, 103 bands, k·p interpolation between the k-points, spin-polarised): 60 s on 4 vCPUs (AMD EPYC)."]}}